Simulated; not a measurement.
{"formula": "Ba2NpAmO6", "space_group": "C2/m", "property": "magnetic ordering temperature, exchange couplings and magnons", "method": {"name": "r²SCAN+U (U = 1 eV on Np) fit to collinear orders' energies, with a classical Monte Carlo", "program": "The DFT code and UppASD 6.0.2", "known_error": "Our tests had too few crystals with such spins to give its error."}, "notes": ["These values belong to the calculated collinear order, which may well not be the real one, and another order would have others.", "The couplings are from the energies of collinear orders, with the relaxed crystal held. 30 runs were made, in cells of up to 40 atoms. The k-meshes have 32 to 60 points.", "The Curie–Weiss temperature is much rougher than an ordering temperature, and can have the wrong sign where couplings compete.", "With a U the couplings and magnons may still be too strong. Classical spins order too low, which can hide that in the temperature.", "The remaining notes are on the crystal's structure and ground state.", "Nearly all the compounds of Am from which the hull is built are copies of like elements' compounds, so a missing competing phase is likelier than usual.", "A partly filled 5f shell has several states in r²SCAN, and a calculation can end in one that is up to 0.1 eV per atom above the lowest, with another gap and another ranking of the magnetic orders. An order of the 5f electrons can distort a crystal far more here than it really does: in our tests it strained a cubic one by 3.5%. In our tests against measurement, r²SCAN bound trivalent americium too weakly, by about 0.8 eV for each Am atom, and tetravalent by 0.4. So it can make americium divalent where it really isn't.", "The ground state's moments on neptunium and americium are the spins alone, without the orbital moments that spin–orbit coupling brings. The real moments on neptunium and americium, and their order, may be quite different, or they may vanish.", "An order of f orbitals can distort a crystal far more here than it really does.", "r²SCAN puts the filled 5f levels of americium too high and the empty ones too low, so the real gap may be much wider than r²SCAN's, as it was by 1.5 to 2 eV in our tests of three dioxides.", "r²SCAN+U can choose the wrong magnetic order, or give one to a crystal that really has none."], "caution": "Some of these results are doubtful; see the notes after them.", "structure": {"cell": {"a": 10.703, "b": 6.183, "c": 6.277, "beta": 125.22}, "sites": [["Ba", "4i", 0.2508, 0, 0.7575], ["Np", "2a", 0, 0, 0], ["Am", "2d", 0, 0.5, 0.5], ["O", "4i", 0.249, 0, 0.3306], ["O", "8j", 0.0458, 0.2387, 0.8091]], "relaxed_in": "r²SCAN+U (U = 1 eV on Np)", "starting_structure": "a guess, made by putting other elements into another crystal's structure, with its cell estimated from like compounds, by learned potentials and a fit to DFT's volumes"}, "values": {"curie_temperature_K": null}, "ground_state": {"method": "r²SCAN+U", "program": "dft", "energy_above_hull_meV_per_atom": 8, "magnetic_order": "ferromagnetic", "kind_of_order_is_decided_in_this_method": false}, "notes_on_the_results": {"notes": ["The fit is too poor for any of the figures below to be given as a value. Such a misfit comes from couplings of more than two spins, from orbitals that are filled differently in different orders, or from longer couplings than could be fitted.", "They are fitted to E = −Σ J e·e over pairs of unit vectors, so a positive J favours parallel spins. There are 7 couplings, out to 6.2 Å, which take in those of longer bonds. Of the couplings, 5 are too small to tell from none, and taken as none. The fit has no separate term for one bond within that reach, at 6.23 Å, so its coupling is either missing or taken in by others. The fit misses the energies by 8.8 meV per spin, where those energies span 110 meV per spin. The spins are Np 2.0 and Am 6.0 μB, by the orders' net moments. Spin–orbit coupling is left out, and the functional describes the f moments of Am and Np badly, so what follows may be far from the truth.", "The chief couplings in meV, each with the first atom's number of such neighbours: Np–Am −5.5 (2 at 4.37 Å), +20.7 (4 at 4.41 Å).", "All of one atom's couplings add up to: Np +71.7, Am +71.7 meV.", "Cooled in UppASD, the model ends in another collinear order, 11 meV per spin below this order. That gain is 23.4% of the cooled state's energy. In that state the Np–Am pairs at 4.37 Å that are parallel in this order have a mean cosine of −1.00. The gain is under twice what the fit misses its own energies by, so it doesn't show which state is really lower.", "In a classical Monte Carlo (UppASD) the cooled state orders at 241 K, against 362 K in mean field. That state isn't the collinear order that was calculated. The Curie–Weiss temperature is +166 K for these classical spins.", "With the same couplings, quantum spins that all had one S would have mean-field and Curie–Weiss temperatures (S + 1)/S times as large as these classical ones. But the model's moments differ in size, and if the real spins do too, no such factor holds.", "The remaining notes are on the crystal's structure and ground state.", "The crystal's relaxation began in space group Fm-3m with 10 atoms in the primitive cell, and didn't keep that symmetry.", "The magnetic order is undecided, since the lowest states are too close to rank with confidence.", "The gap depends on the order: in r²SCAN+U and on the same k-points, another state, with opposed spins and no net moment, has a gap that is 0.15 eV wider."]}, "run_times": {"this_property": ["r²SCAN+U single point, 30 runs (spin-polarised): from 27 s (20 atoms, 60 k-points) to 9.7 min (40 atoms, 36 k-points) on 16 vCPUs, summing to 76 min.", "UppASD, classical Heisenberg Monte Carlo temperature scan with the model's ground state (4 spins and 12 couplings per cell, supercells of some thousands of spins): 21 s on 16 vCPUs (Intel Xeon).", "Together these used 20 vCPU-hours."]}}